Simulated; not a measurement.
{"material": "P4₂/mnm IrO₂(101) on P6/mmm SrPd₅(10-10)", "family": "joints between two conductors", "design": {"substrate": "SrPd5", "film": "IrO2", "fit": 1}, "method": "One abrupt interface between two stoichiometric slabs in vacuum, at 0 K, with the film strained to the substrate. Each crystal was relaxed beforehand in r²SCAN+rVV10 in VASP. The learned potential PET-MAD ranked its faces and endings, and with D3 chose the arrangement, and but for a ferromagnet set the film's thinning and inner displacements and each slab's far face, which DFT holds as they are. r²SCAN+rVV10 in our DFT code (PAW, 480 eV, dipole correction) relaxed up to 6 Å on each side of the interface, and the same atoms of each slab alone, for up to three pairs of endings. The values are those of the pair with the highest work of separation less what its two cuts cost in the potential.", "check_against_measurements": {"summary": "The works were compared with published values for 30 pairs. The 6 pairs of solid elements, whose values rest on estimated surface energies, were 0.27 J/m² off (root mean square), but the 24 of a metal on a carbide, nitride or boride, mostly measured as liquid drops and then raised by 28% (the median by which the solid metals' calculated surface energies exceed their liquids' measured surface tensions), were 1.3 J/m² too high on average, and their differences hardly beat predicting none (1.15 against 1.26 J/m²). The work functions of 41 faces, nearly all of elements, were 0.31 eV off, and 0.11 eV too low on average. Works between other compounds, and the distance, are unchecked. About a fifth of the library was added after this comparison: most of its magnets, ordered alloys and semimetals, every crystal of over 24 atoms, and those with Pr, Nd or a noble gas.", "properties": {"work of separation": {"bar": "missed, with an error in a change of 1.18 J/m², against a bar of 0.45 and 1.44 for predicting no change", "least_change_taken_as_resolved": "1.45 J/m²"}, "contact potential": {"bar": "missed, with an error in a change of 0.41 eV, against a bar of 0.30 and 0.82 for predicting no change", "least_change_taken_as_resolved": "0.45 eV"}}}, "known_limit": "Where a line on other endings gives only their values, their warnings weren't printed. Such an ending may have a field, charge in its bands, next to no gap or rearranged atoms, as about half of those in a test of junctions did.", "warnings": ["Nothing tests whether the two crystals would react, or whether this interface could be grown. Other faces, endings or oxygen contents can give very different values."], "substrate": {"formula": "SrPd5", "space_group": "P6/mmm", "lattice_lengths_A": [5.387, 5.387, 4.39], "face": "(10-10)", "cells_in_the_ending": 1, "outer_planes_before_relaxing": "SrPd, Pd at 1.6 Å, Pd₂ at 2.3 Å", "bare_work_function_eV": 3.01}, "film": {"formula": "IrO2", "space_group": "P4_2/mnm", "lattice_lengths_A": [4.47, 4.47, 3.159], "face": "(101)", "cells_in_the_ending": 1, "outer_planes_before_relaxing": "O₂, Ir₂ at 0.8 Å, O₂ at 1.6 Å, O₂ at 2.6 Å", "bare_work_function_eV": 5.41}, "fit": "1 cell of IrO₂(101) on 1 of SrPd₅(10-10), with [010] along [0001], in 23.7 Å² and 48 atoms; the film is strained by −1.6% and −1.8% in the plane and +1.4% along its normal", "values": {"work_of_separation_J_per_m2": 2.51, "shortest_distance_across_A": 2.29, "contact_potential_eV": 2.4}, "standard_errors": {}, "definitions": {"work_of_separation_J_per_m2": "The energy to part the interface into two relaxed slabs, with the film still strained.", "shortest_distance_across_A": "The shortest distance between an atom of the substrate and one of the film.", "contact_potential_eV": "The film's work function less the substrate's, on the bare faces that join."}, "search": ["the learned potential PET-MAD, with D3's dispersion, relaxed 32 placings of 2 pairs of endings, and has a work of separation of 2.49 J/m² for this one", "SrPd₅ ends, before relaxing and in one cell of its face, in SrPd, Pd at 1.6 Å, Pd₂ at 2.3 Å", "IrO₂ ends, before relaxing and in one cell of its face, in O₂, Ir₂ at 0.8 Å, O₂ at 1.6 Å, O₂ at 2.6 Å"], "other_endings": ["in the same DFT with SrPd₅ ending in Pd, Pd₂ at 0.8 Å, Pd at 1.6 Å, which ranks 0.36 J/m² behind: contact potential +0.06 eV and work of separation 2.16 J/m²"], "bonding": "shortest distance across 2.29 Å (O–Pd, the film's atom first); contacts within 1.17 times their covalent radii and 0.7 Å of both atoms' shortest: O–Pd 4.2 per nm² at 2.29 Å, O–Sr 8.5 per nm² at 2.36–2.47 Å, Ir–Pd 8.5 per nm² at 2.81–2.91 Å", "structure": {"cell_A": [[4.39, 0.0, 0.0], [0.0, 5.387, 0.0], [0.0, 0.0, 40.32]], "symbols": "Pd Pd Pd Pd Sr Pd Pd Pd Pd Pd Sr Pd Pd Pd Pd Pd Sr Pd O O Ir Ir O O O O Ir Ir O O O O Ir Ir O O O O Ir Ir O O O O Ir Ir O O", "substrate_atoms": 18, "positions_from_the_learned_potential_A": [[0.0, 5.38, 7.26], [2.2, 1.33, 7.86], [2.2, 4.05, 7.85], [0.0, 2.69, 8.49], [4.38, 0.0, 10.18], [2.2, 2.69, 10.17], [0.0, 2.69, 11.72], [2.2, 4.04, 12.48], [2.2, 1.35, 12.48], [0.0, 5.39, 13.26], [4.38, 2.69, 14.79], [2.2, 5.39, 14.81], [0.01, 0.0, 16.32], [2.2, 1.34, 17.17], [2.19, 4.03, 17.14], [0.01, 2.66, 17.85], [4.15, 5.33, 19.33], [2.37, 2.81, 19.62], [3.31, 4.14, 33.06], [2.77, 1.44, 33.06], [2.06, 2.98, 32.23], [4.02, 0.29, 32.23], [0.59, 1.9, 31.44], [1.1, 4.6, 31.44], [3.35, 0.5, 30.4], [2.74, 3.2, 30.4], [1.92, 4.83, 29.63], [4.16, 2.13, 29.63], [0.56, 3.74, 28.81], [1.13, 1.05, 28.81], [3.33, 2.32, 27.81], [2.75, 5.01, 27.81], [1.94, 1.24, 27.0], [4.14, 3.93, 27.0], [0.57, 0.15, 26.18], [1.12, 2.84, 26.18], [3.31, 4.13, 25.2], [2.77, 1.43, 25.2], [1.95, 3.02, 24.38], [4.13, 0.33, 24.36], [0.61, 1.9, 23.56], [1.15, 4.64, 23.62], [3.27, 0.54, 22.56], [2.81, 3.22, 22.59], [1.94, 4.76, 21.74], [4.13, 2.12, 21.71], [0.7, 3.58, 20.85], [1.16, 0.98, 20.91]], "relaxed_positions_A": [[0.0, 5.38, 7.26], [2.2, 1.33, 7.86], [2.2, 4.05, 7.85], [0.0, 2.69, 8.49], [4.38, 0.0, 10.18], [2.2, 2.69, 10.17], [0.0, 2.69, 11.72], [2.2, 4.04, 12.48], [2.2, 1.35, 12.48], [0.0, 5.39, 13.26], [4.38, 2.7, 14.79], [2.2, 5.4, 14.81], [0.01, 0.0, 16.31], [2.2, 1.34, 17.18], [2.19, 4.03, 17.13], [0.02, 2.67, 17.85], [4.16, 5.32, 19.33], [2.37, 2.8, 19.62], [3.31, 4.14, 33.06], [2.76, 1.45, 33.06], [2.05, 2.98, 32.23], [4.02, 0.29, 32.23], [0.59, 1.91, 31.44], [1.1, 4.6, 31.44], [3.34, 0.51, 30.4], [2.73, 3.2, 30.4], [1.92, 4.83, 29.63], [4.16, 2.14, 29.63], [0.56, 3.75, 28.81], [1.13, 1.05, 28.81], [3.33, 2.32, 27.81], [2.75, 5.01, 27.81], [1.94, 1.24, 27.0], [4.14, 3.94, 27.0], [0.56, 0.15, 26.18], [1.12, 2.84, 26.18], [3.31, 4.12, 25.21], [2.77, 1.42, 25.21], [1.95, 3.01, 24.38], [4.13, 0.33, 24.36], [0.6, 1.89, 23.56], [1.15, 4.64, 23.62], [3.31, 0.5, 22.55], [2.78, 3.21, 22.59], [1.93, 4.75, 21.74], [4.13, 2.11, 21.71], [0.64, 3.61, 20.88], [1.17, 0.98, 20.91]], "largest_force_eV_per_A": 0.025}, "run_times": ["structure search with the learned potential PET-MAD and D3 (48 atoms): 138 s on 16 vCPUs (AMD EPYC).", "r²SCAN+rVV10 relaxation of a slab in our DFT code, 5 runs (18 to 48 atoms): 20 to 119 s each on 16 vCPUs (AMD EPYC).", "r²SCAN+rVV10 single point of a slab in our DFT code, 5 runs (18 to 48 atoms): 22 to 82 s each on 16 vCPUs (AMD EPYC, Intel Xeon)."]}